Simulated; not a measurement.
{"formula": "Ca12Al14O33", "space_group": "I-4", "property": "the band gap as a Kohn–Sham gap plus an explicit derivative discontinuity", "method": {"name": "the GLLB-SC potential, starting from the crystal as relaxed in r²SCAN", "program": "GPAW 26.7.0", "run_in": "GLLB-SC", "in_general": "Kuisma and colleagues' potential (2010) models exact exchange, and jumps when an electron is added. It runs self-consistently on the ground state's structure, in any antiferromagnetic order, without spin–orbit coupling. Against measured gaps (Tran and Blaha's list, 2017), at measured cells, ours err by 0.35 eV without bias for 29 common s–p semiconductors. They average 0.8 eV too high for 19 wide-gap insulators, and 0.9 too low for four copper(I) compounds. GPAW gives the levels and the discontinuity, and our own scripts find the band edges. Any check in JDFTx uses pseudopotentials from an atomic solver of our own, since it can't read GPAW's files.", "caveats": ["The real crystal has an extra oxide ion in a sixth of its cages, at random. This is an ordered model of it."]}, "values": {"band_gap_in_GLLB-SC_in_eV": 5.64, "excess_of_the_least_direct_gap_over_the_band_gap_in_GLLB-SC_in_eV": 0}, "structure": {"cell": {"a": 12.002, "c": 11.903}, "sites": [["Ca", "4e", 0, 0, 0.3213], ["Ca", "4f", 0, 0.5, 0.5144], ["Ca", "8g", 0.1113, 0.2468, 0.1227], ["Ca", "8g", 0.1352, 0.7543, 0.6232], ["Al", "2a", 0, 0, 0], ["Al", "2c", 0, 0.5, 0.25], ["Al", "8g", 0.0165, 0.7692, 0.8567], ["Al", "8g", 0.0181, 0.7304, 0.3925], ["Al", "8g", 0.1259, 0.2504, 0.6256], ["O", "2b", 0, 0, 0.5], ["O", "8g", 0.0353, 0.192, 0.7232], ["O", "8g", 0.0373, 0.308, 0.5249], ["O", "8g", 0.058, 0.5972, 0.3411], ["O", "8g", 0.0594, 0.8932, 0.9207], ["O", "8g", 0.0675, 0.3181, 0.9364], ["O", "8g", 0.0691, 0.1938, 0.3068], ["O", "8g", 0.1473, 0.7114, 0.816], ["O", "8g", 0.1534, 0.7797, 0.4273]], "relaxed_in": "r²SCAN", "starting_structure": "a calculated one from the Alexandria database"}, "notes_on_the_results": {"notes": ["Band gap in GLLB-SC, by GPAW, on the structure that r²SCAN gave: 5.64 eV, direct, at Γ.", "The Kohn–Sham levels lie 4.00 eV apart, and the derivative discontinuity raises the empty ones by 1.64 eV.", "Band gap in r²SCAN itself, by our DFT code in the ground state: 2.26 eV, direct, at Γ."]}, "run_times": {"this_calculation": ["GPAW, GLLB-SC ground state and band-edge search (59 atoms, 16 k-points): 1.8 h on 16 vCPUs (AMD EPYC)."]}}